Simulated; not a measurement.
{"formula": "CsBiSeS", "space_group": "R3m", "property": "refractive index and optical absorption", "method": {"name": "r²SCAN+rVV10 by independent particles, moved to HSE06's gap, without excitons, local fields, phonons or spin–orbit coupling", "program": "dft", "known_error": "In our tests on 54 crystals with direct gaps over 1.2 eV, it missed the refractive index measured below the gap by 3% on average, while Abbe numbers were about a quarter too high, and absorption near the edge was often only half the measured."}, "notes": ["If p, d or f levels of Bi form a band edge, spin–orbit coupling mixes them, which can brighten a weak or forbidden transition, though not one that parity forbids, and can shrink the spread between polarisations.", "The onsets share the error of HSE06's gap. In our tests on 56 compounds of Tl, Pb or Bi, HSE06 without spin–orbit coupling missed the measured gap by 0.5 eV on average, and was usually too wide.", "Coordinates of k are in the reciprocal axes of the conventional cell.", "The remaining notes are on the crystal's structure and ground state.", "Without spin–orbit coupling, the gap in r²SCAN+rVV10 of a compound of Pb, Bi or Po can be far wider than the real one, as it is in PbTe and Bi₂Te₃.", "With spin–orbit coupling a gap in r²SCAN+rVV10 is usually too narrow, so it needn't be nearer the real one than the gap without."], "caution": "Some of these results are doubtful; see the notes after them.", "structure": {"cell": {"a": 4.227, "c": 24.643}, "sites": [["Cs", "3a", 0, 0, 0], ["Bi", "3a", 0, 0, 0.4937], ["Se", "3a", 0, 0, 0.2276], ["S", "3a", 0, 0, 0.7654]], "relaxed_in": "r²SCAN+rVV10", "starting_structure": "a calculated one from the Open Quantum Materials Database"}, "values": {"refractive_index_at_long_wavelengths": 2.82, "electronic_permittivity": 7.97, "refractive_index_at_589_nm": 3.22, "refractive_index_at_589_nm_by_polarisation": {"across c": 3.35, "along c": 2.95}, "birefringence_at_long_wavelengths": 0.23, "birefringence_at_589_nm": 0.393, "abbe_number": null, "onset_of_direct_absorption_at_1_per_μm_eV": 2.46, "onset_above_band_gap_eV": 0.63, "onset_of_direct_absorption_at_10_per_μm_eV": 2.69, "direct_absorption_at_589_nm_per_μm": 0, "efficiency_of_an_ideal_solar_cell_0.5_μm_thick_by_direct_absorption_percent": 10.6}, "ground_state": {"method": "r²SCAN+rVV10", "program": "dft", "energy_above_hull_meV_per_atom": 3, "magnetic_order": "none"}, "notes_on_the_results": {"notes": ["Every transition is moved up by 0.36 eV, which makes the least direct gap 2.24 eV, as in HSE06. The band gap in HSE06 is 1.83 eV, and without phonons nothing is absorbed between the two.", "The transition across r²SCAN+rVV10's least direct gap, at the zone-boundary point k = (0, 0, 1.5), is weak: its Kane energy 2|p|²/m is 0.46 eV, as a mean over polarisations (0.00 across c and 1.4 along c). The first transition at that point whose mean Kane energy is 1 eV or more lies 0.24 eV higher.", "Some polarisation reaches 1 per μm at 2.32 eV, and at 2.47 eV all of them do, a spread of 0.15 eV. By axis, it is first reached at 2.47 eV across c and 2.32 eV along c.", "Up to 9 eV, the mean ε₂, smoothed by 0.1 eV, has peaks of 17 at 4.0 eV and 16 at 4.8 eV.", "The mean index rises by 0.5552 from 656 to 486 nm, for an Abbe number of 4.0, which doesn't count, since the crystal absorbs at or near those wavelengths.", "Sunlight (AM1.5G) offers 18.9 mA/cm² above the band gap of 1.83 eV, of which a film 500 nm thick on a mirror, with no reflection at its front, absorbs 7.6 by direct transitions. With only the radiative loss of a perfect absorber with that gap, a film's efficiency would be 10.6%. With so indirect a gap a real film also absorbs with a phonon's help, as silicon does, and could be far more efficient.", "Spin–orbit coupling, which is left out, narrows the least direct gap by 0.60 eV, and may move the onsets by as much. The absorption at 589 nm could then be much stronger. A solar cell's efficiency could be far from this one."]}, "run_times": {"this_property": ["HSE06 single point with band energies (4 atoms, 100 k-points, bands at 4 k-points): 31 s on 16 vCPUs (Intel Xeon).", "r²SCAN+rVV10 single point with independent-particle optics (4 atoms, 196 k-points, 46 bands, k·p interpolation between the k-points): 17 s on 4 vCPUs (AMD EPYC).", "r²SCAN+rVV10 single point with independent-particle optics (4 atoms, 196 k-points, 1 k-point for the optics, 9 empty bands): 15 s on 4 vCPUs (Intel Xeon).", "Together these used 10 vCPU-minutes."]}}